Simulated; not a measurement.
{"formula": "FePd6Zn2", "space_group": "P4_2/mnm", "property": "magnetocrystalline anisotropy and orbital moments", "method": {"name": "r²SCAN with spin–orbit coupling, in the projected form, by second variation, summed by tetrahedra, without the spins' canting", "program": "dft", "known_error": "On 20 ferromagnetic metals in our tests, given their measured structures and orders, it had the measured easy direction for 16 and the anisotropy constant within a factor of two for 10, but another order can reverse its sign. r²SCAN has no unique form for spins that can tilt. On 60 random magnets with small cells, in the DFT code but with smearing, older PAW data and coarser k-meshes, the spin–orbit part in its multicollinear form, which we trust less, differed from the projected form's by a median of 21%, and had the other sign for 6."}, "notes": ["These values belong to the calculated collinear order, which may well not be the real one, and another order would have others.", "The anisotropy field is 2K/M, the magnetic hardness is √(K/μ₀M²), and the bound on the energy product is for a coercivity as large as that field.", "The anisotropy is for 0 K, and includes the dipolar energy. We haven't tested the orbital moments against measurements.", "An element's sites are numbered as they come in the structure.", "The remaining notes are on the crystal's structure and ground state.", "r²SCAN puts the magnetic metals Cr, Fe and Co too low in energy beside many of their compounds, so one that has been made can seem unstable, most of all where that element is among its competing phases.", "r²SCAN can give a metal moments that are too large, or that the real one lacks, and can choose the wrong order."], "caution": "The crystal's structure or ground state is in some doubt; see the notes after the results.", "structure": {"cell": {"a": 7.957, "c": 4.068}, "sites": [["Fe", "2a", 0, 0, 0], ["Pd", "4f", 0.366, 0.366, 0], ["Pd", "8i", 0.0217, 0.3233, 0], ["Zn", "4g", 0.3063, 0.6937, 0]], "relaxed_in": "r²SCAN", "starting_structure": "a calculated one from the Alexandria database"}, "values": {"anisotropy_constant_MJ_per_m3": 0.23, "anisotropy_energy_meV_per_magnetic_atom": 0.18, "easy_axis": "c", "direction_is_clear_of_the_k_point_error": true, "anisotropy_field_T": 1.5, "magnetic_hardness_parameter": 1.42, "bound_on_the_energy_product_kJ_per_m3": 28, "spin_magnetisation_T": 0.38, "orbital_moments_μB": {"spins along c": {"Fe": 0.047, "Pd1": 0.016, "Pd2": 0.014}, "spins along a": {"Fe": 0.043, "Pd1": 0.021, "Pd2": 0.012}}}, "ground_state": {"method": "r²SCAN", "program": "dft", "energy_above_hull_meV_per_atom": 6, "magnetic_order": "ferromagnetic", "kind_of_order_is_decided_in_this_method": false}, "notes_on_the_results": {"notes": ["Spin–orbit coupling is added to the collinear state by second variation. In r²SCAN the spin moments within atomic spheres are Fe 3.47, Pd1 0.19, Pd2 0.11 μB.", "The easy axis is c. Spins at right angles to it, along a, cost 0.184 meV per magnetic atom more, so K = 0.229 MJ/m³, to within about 0.045 from the k-points and how they are summed.", "In meV per magnetic atom, the energy along a less that along c is made of +0.139 from spin–orbit coupling in second variation with smearing, +0.025 from removing the smearing and +0.020 from the dipolar fields between the atoms (without a sample's shape). Half the change in each element's spin–orbit energy is Fe +0.069, Pd +0.074, Zn −0.001. That splits what two elements cause together equally between them, and would add up to the first part if second order were exact.", "Orbital moments are means over a site's atoms, projected on orthogonalised (Löwdin) atomic orbitals, in second variation, and positive where parallel to the atom's spin.", "The dipolar part is summed over the spin density of the run without spin–orbit coupling. It leaves out each atom's field on itself, taking an atom to be all the points that lie nearest to it.", "In its projected form, r²SCAN sees the spin density only along the direction that is being tested, so a tilt of the spins away from that direction has no exchange field. Symmetry lets the spins cant when they lie along some of these directions. The projected form leaves out the energy of that canting, which can exceed the whole anisotropy, and reverse its sign.", "The finest k-mesh has 1,800 points. The directions' energies are summed on it by tetrahedra, which have no smearing but converge more slowly with the k-mesh. The density, the spin and orbital moments and the elements' shares have a Gaussian smearing of 0.1 eV. The PAW data and the cutoff, of 561 eV, are the defaults of the DFT code.", "The remaining notes are on the crystal's structure and ground state.", "The magnetic order is undecided, since the lowest states are too close to rank with confidence."]}, "run_times": {"this_property": ["r²SCAN single point (18 atoms, 225 k-points, spin-polarised): 25 s on 8 vCPUs (Intel Xeon).", "NumPy and SciPy, dipolar sum over the spin density: 9 s on 8 vCPUs (Intel Xeon).", "r²SCAN single point with force-theorem magnetic anisotropy, continued from the converged state (18 atoms, 225 k-points, 1,800-point k-mesh for the non-self-consistent bands, spin-polarised): 5.9 min on 8 vCPUs (Intel Xeon).", "Together these used 52 vCPU-minutes."]}}